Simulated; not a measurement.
{"formula": "Pb3ZrTi2O9", "space_group": "Cm", "property": "point defect", "of": {"defect": "Pb on Zr's site"}, "method": {"name": "r²SCAN supercell at one k-point, searched from several starting structures in PBEsol, relaxed in VASP, given its energies by single points in our DFT code, corrected for its size, and set against HSE06's band edges", "program": "VASP 6.6.1 for the supercells' structures, with our DFT code for their energies, our DFT code for the band edges and the permittivity, and pydefect 0.10.1 for the correction", "known_error": "This sort of defect wasn't checked systematically, but donors' levels deeper than 0.1 eV were 0.4 eV from measured ones on average, and anion vacancies' 0.6 eV; formation energies were 0.5 eV off for Schottky and Frenkel pairs, nearly all in halides, and a like calculation of neutral oxygen vacancies was 0.8 eV off. All those tests but the oxygen vacancies' had VASP's energies for the supercells, and not our DFT code's. The cells weren't relaxed again in our DFT code, which would usually change the energies only slightly. A capture's relaxation and emission peak are more sensitive to that."}, "notes": ["Charges from +2 to −2 were calculated, in a supercell of 90 atoms whose images lie 10.3 Å apart. There, at one mean-value k-point, away from Γ, VASP relaxed 18 defect structures with PBEsol, and then, with r²SCAN, the best at each charge that the defect held. A relaxation stops, often at its first step in the second functional, once it is predicted to gain under 4 meV more in the first or 8 meV in the second, and that gain is counted. One that runs out of steps may have up to 50 meV left. The size correction (after Kumagai and Oba) uses a static permittivity of 22 to 172 by axis.", "An electron that might trap itself beside it wasn't sought. Only the nearest neighbours are listed, so longer bonds may be left out. In such a compound of Pb and Ti, HSE06's gap may be too wide as well as too narrow, and the levels' depths err with it. The edges' error also passes into the formation energies of charged states, and of those with a shallow or localised carrier.", "The remaining notes are on the crystal's structure and ground state.", "The gap in r²SCAN is typically 20 to 30% too narrow, by our tests."], "caution": "Some of these results are doubtful; see the notes after them.", "structure": {"cell": {"a": 10.277, "b": 5.603, "c": 7.035, "beta": 85.87}, "sites": [["Pb", "2a", 0, 0, 0], ["Pb", "2a", 0.3346, 0, 0.3257], ["Pb", "2a", 0.6577, 0, 0.6918], ["Zr", "2a", 0.976, 0, 0.4957], ["Ti", "2a", 0.3055, 0, 0.8242], ["Ti", "2a", 0.6511, 0, 0.1651], ["O", "2a", 0.1192, 0, 0.6615], ["O", "2a", 0.4409, 0, -0.0332], ["O", "2a", 0.7878, 0, 0.3039], ["O", "4b", 0.0345, 0.2623, 0.297], ["O", "4b", 0.1962, 0.2527, -0.0254], ["O", "4b", 0.358, 0.2449, 0.6414]], "relaxed_in": "r²SCAN", "starting_structure": "a calculated one from the Materials Project"}, "values": {"host_band_gap_eV": 3.38, "stable_charges": [0, -2], "transition_levels": [{"charges": "0/-2", "above_valence_band_eV": 1.77, "below_conduction_band_eV": 1.61}], "formation_energy_with_fermi_level_at_valence_band_top_eV": {"+2": 1.87, "0": 0.88, "-1": 2.91, "-2": 4.43}, "formation_energy_with_fermi_level_in_mid_gap_eV": 0.88, "growth_for_these_energies": {"favours_the_defect": "most", "chemical_potentials_from_elements_at_0_K_eV": {"Pb": -1.4, "Zr": -9.03}, "in_equilibrium_with": ["the phases into which the crystal would decompose, in its place", "O₂ gas at 1000 K and 1 bar", "solid PbO from the Materials Project", "solid ZrO₂ from the Materials Project"]}, "opposite_growth": {"chemical_potentials_from_elements_at_0_K_eV": {"Pb": 0.0, "Zr": -6.24}, "in_equilibrium_with": ["the phases into which the crystal would decompose, in its place", "elemental Pb", "solid PbO from the Materials Project", "solid ZrO₂ from the Materials Project"], "adds_to_formation_energy_eV": 1.4}, "capture_of_a_carrier": {"charge_before": -1, "captures": "electron", "zero_phonon_line_eV": 1.86, "relaxation_energy_eV": 0.89, "mean_phonon_energy_meV": 68, "huang_rhys_factor": 13.2, "classical_barrier_to_nonradiative_capture_eV": 0.27, "emission_peak_if_radiative_eV": 0.97, "emission_width_at_300_K_eV": 0.62}}, "ground_state": {"method": "r²SCAN", "program": "our DFT code", "energy_above_hull_meV_per_atom": 20, "magnetic_order": "none"}, "notes_on_the_results": {"notes": ["Aligned by the mean electrostatic potential, HSE06's valence-band top lies 0.40 eV below r²SCAN's, and its conduction-band bottom 0.51 eV above r²SCAN's, whose gap is 2.48 eV with the supercell's settings. These values leave out spin–orbit coupling, which narrows the ground state's gap by 0.03 eV. Unless it is said below, a deep level stays put while those edges move, so its depth changes by that edge's shift.", "The formation energies and levels are from single points in our DFT code with r²SCAN, at the same k-point, on the structures that VASP relaxed: the perfect cell's and the defect's at charges of +2, +1, 0, −1 and −2. The elements' energies are our DFT code's too, as the chemical potentials are. The structures, the spins, the orbitals that decide which states count and the relaxation that follows a capture are VASP's. So are r²SCAN's own gap and band edges above, and the energy by which the perfect crystal traps a carrier, which therefore compares only roughly with the energies here.", "The level (0/−2) takes more than one electron at once (negative U), and there the charge −1 lies 0.26 eV higher. No positive state was found to be stable in the gap (though the crossing (+2/0) lies only 0.49 eV inside the valence band).", "At a charge of 0, it has 6 O at 2.05 to 2.43 Å, where Zr had 6 O at 1.94 to 2.44 Å. At a charge of −2, it has 5 O at 2.26 to 2.36 Å, where Zr had 5 O at 1.94 to 2.09 Å, and lies 0.3 Å off the site.", "These energies put the crystal 20 meV per atom above its competing phases of other formulas, which is within the functional's error, so it is taken as level with them, which narrows the chemical potentials' range or fixes them.", "At a charge of −1 the defect can capture an electron from the conduction-band bottom, which frees 1.86 eV. The atoms then move, by 2.7 amu^½ Å in mass-weighted distance, and give 0.89 eV to phonons, so the emission peaks at 0.97 eV. Of that relaxation, 0.29 eV is the correction for the cell's size, mostly for the ions' polarisation beyond it. The motion and its forces are only those within the cell. By the forces that set off that motion, the phonons' mean energy is 68 meV, and so the Huang–Rhys factor is 13. That makes the band 0.58 eV wide at half its height in the cold, and 0.62 eV at 300 K. The two states' parabolas cross 0.27 eV up, which is the classical barrier to capture without light. Any error in HSE06's gap passes into these energies. This capture is at the level (−1/−2), 1.52 eV above the valence-band top and 1.86 eV below the conduction-band bottom. That isn't among the levels above, since the state at a charge of −1 misses being stable by 0.26 eV where it comes nearest. In that state, with one unpaired electron and 51% of the atoms' spin on one Pb and two O, it has 5 O at 2.15 to 2.25 Å, where Zr had 5 O at 1.94 to 2.09 Å. Stiff modes rule the phonons' mean energy, so the Huang–Rhys factor is a lower bound. The electron is taken from its band's edge, though by this method it first traps itself in this crystal, by 0.20 eV, which would lower the zero-phonon line by as much. In our tests in GaN, this method's emission peaks were 0.15 to 0.9 eV too low.", "With the Fermi level at the valence-band top, the formation energy is 2.52 eV at a charge of +1. By these runs that charge is never stable, and in a larger cell the defect may not keep it.", "O₂ is taken as no richer than at 1000 K and 1 bar, and all else is at 0 K. With the Fermi level less than 1.17 eV below the conduction-band bottom its energy is below zero, so it would form until it had pushed the Fermi level back."]}, "run_times": {"this_property": ["Our DFT code, r²SCAN single point (15 atoms, 48 k-points): 14 s on 4 vCPUs (Intel Xeon).", "Our DFT code, HSE06 single point with band energies (15 atoms, 48 k-points, bands at 4 k-points): 63 s on 16 vCPUs (AMD EPYC).", "Our DFT code, r²SCAN single point with band energies (15 atoms, 90 k-points, bands at 4 k-points): 22 s on 4 vCPUs (Intel Xeon).", "Our DFT code, r²SCAN DFPT Γ-point phonons, permittivity and Born charges with their ground state (15 atoms, 48 k-points, further k-points of its own for the field's response): 40 s on 16 vCPUs (AMD EPYC).", "Our DFT code, r²SCAN DFPT Γ-point phonons with their ground state (15 atoms, 240 k-points): 98 s on 16 vCPUs (AMD EPYC).", "pydefect, finite-size charge corrections, 23 runs: 2 to 5 s each on 4 vCPUs (AMD EPYC), summing to 75 s.", "Our DFT code, r²SCAN single point, 6 runs (90 atoms, 1 k-point): from 29 s to 1.8 min (charged cell) on 4 vCPUs (Intel Xeon), summing to 9.0 min.", "Its runs, timed or not, include those on the perfect crystal, and any on an element, but not those behind its hull of competing phases."]}}